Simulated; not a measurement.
{"property": "how strain changes a hop's barrier", "host": "zinc-blende GaSb", "formula": "GaSb", "defect": "an interstitial vanadium", "symbol": "V_i", "method": "Plane-wave PAW DFT, in a supercell of 256 sites with one k-point away from Γ, Gaussian smearing of 0.01 eV and no symmetry, at 0 K and without vibrations, dispersion or spin–orbit coupling. The starts are the lowest form and the highest saddle of the lowest path for long-range travel that a search with elastic bands had found in r²SCAN, without strain and with an older build. r²SCAN relaxed the atoms to 0.005 eV/Å without strain, and to 0.01 at each strain of the series. The saddle, to twice those forces, came from a minimum-mode search that tested its curvature and order once but not its ends, and was mostly followed by relaxations across that mode and our own Newton steps along it. HSE06 and PBEsol each moved the atoms again, without strain. Each method has its own lattice and elastic constants, and its cutoff's middle is 450 eV in r²SCAN, 390 eV in HSE06 and 390 eV in PBEsol. Each relaxed cell was searched for lower electronic states, with an open shell's net spin held. A strained one starts from the unstrained structure and magnetic order, so another form may come lower under strain. Dipoles come from the stress less the perfect supercell's, averaged over the defect's own symmetry. Charged formation energies have Kumagai and Oba's correction, with r²SCAN's static permittivity and its slope in the strain. Their dipoles take the band edge's own slope, in place of the program's estimated offset. A barrier is a plain difference of energies.", "known_error": "This kind missed its check against measurements. The main methods missed five measured migration volumes, all small, by 93% of their mean size on average. Only one was in a host with a gap, germanium, where r²SCAN has the right sign but over twice the size. No saddle's anisotropy was checked. A migration volume can depend on the supercell's size, mostly in oxides and Ge. In r²SCAN a larger supercell changed 13 of 77 migration volumes by over 10% and 0.5 Å³, with a median of 19% among those. Ten of them were among the 32 in oxides, and two among the five in Ge.", "definitions": "Strain and stress are positive in tension. The conventional cell's a lies along x and its b in the plane of x and y, and tensors are listed as xx, yy, zz, yz, xz and xy. The elastic dipole is minus the formation energy's slope in the strain, with the atoms' chemical potentials fixed. The relaxation volume is that energy's slope in the pressure, where 1 Å³ is 6.24 meV/GPa. It's the crystal's change of volume at a fixed number of sites. An atom's listed neighbours are only its nearest, and may leave out bonds that are over about a tenth longer. A charged defect's values depend on where its electrons go, and have the Fermi level tied to the valence band's top unless they name the conduction band. Where a strain splits either edge, dipoles and slopes take its mean. The barrier is the saddle's energy over the lowest form's, which needn't lie beside it, and leaves out the defect's formation. The migration dipole is the saddle's less the mean over the lowest form's orientations, and a positive migration volume means that pressure raises the barrier. Under biaxial strain the crystal is a film on the named plane with a free face, and under uniaxial stress a bar along the named direction with free sides, both by linear elasticity. Slopes are for the printed orientation under each equivalent plane or direction. The series takes at each sign the one that lowers the energy most, as if the defect could turn, and does so for the form and the saddle separately, so it gives the easiest copy of this hop, which needn't be enough for long-range travel. The barrier's slopes hold only while a strain splits the lowest form's orientations by less than kT.", "notes": ["This charge needn't be the stable one at a given Fermi level.", "At some strains the program doubted the state or energy of the saddle (changed_orbitals)."], "host_crystal": {"space_group": "F-43m", "a_b_c_Å": {"r²SCAN": [6.132, 6.132, 6.132], "HSE06": [6.141, 6.141, 6.141], "PBEsol": [6.111, 6.111, 6.111]}, "volume_per_atom_Å3": {"r²SCAN": 28.82, "HSE06": 28.94, "PBEsol": 28.53}, "bulk_modulus_GPa": {"r²SCAN": 54, "HSE06": 54, "PBEsol": 48}, "elastic_constants_in_r²SCAN_GPa": {"C11": 87, "C12": 37, "C44": 44}, "band_gap_eV": {"r²SCAN": 0.42, "HSE06": 0.73}, "gap_under_pressure_meV_per_GPa": {"r²SCAN": 141.1, "HSE06": 153.1}}, "lowest_form": {"charge": 2, "net_spin_μB": 3, "structure_in_r²SCAN": {"point_group_within_0.04_Å": "-43m", "in_words": "One V lies between the sites, with 4 Ga at 2.78 Å and 6 Sb at 3.07 Å. The largest moments, in μB, are 2.62 on V.", "nearest_atoms_Å": ["V 0.00 0.00 0.00", "Ga -1.61 -1.60 -1.60", "Ga 1.60 1.60 -1.60", "Ga 1.60 -1.60 1.60", "Ga -1.60 1.60 1.60", "Sb 0.00 0.00 3.07", "Sb 0.00 0.00 -3.07", "Sb 0.00 -3.07 0.00", "Sb 3.07 0.00 0.00", "Sb -3.07 0.00 0.00", "Sb 0.00 3.07 0.00"]}, "Bader_charges_and_volumes_in_r²SCAN": "V +0.99 e and 14.3 Å³; the perfect host's Ga +0.38 e and 20.9 Å³; the perfect host's Sb -0.38 e and 36.8 Å³", "elastic_dipole_eV": {"r²SCAN": [4.6, 4.6, 4.6, 0.0, 0.0, 0.0], "HSE06": [4.6, 4.6, 4.6, 0.0, 0.0, 0.0]}, "relaxation_volume_Å3": {"r²SCAN": 13.7, "HSE06": 13.7}, "relaxation_volume_with_the_Fermi_level_at_the_conduction_band_Å3": {"r²SCAN": 58.9, "HSE06": 62.7}}, "saddle": {"charge": 2, "net_spin_μB": 3, "structure_in_r²SCAN": {"point_group_within_0.04_Å": "3m", "in_words": "One V lies between the sites, with 3 Ga at 2.68 Å and 3 Sb at 2.69 Å. The largest moments, in μB, are 2.83 on V.", "nearest_atoms_Å": ["V 0.00 0.00 0.00", "Ga -2.43 -0.80 -0.80", "Ga 0.80 2.43 -0.80", "Ga 0.80 -0.80 2.43", "Sb -0.76 0.76 -2.46", "Sb -0.76 -2.46 0.76", "Sb 2.46 0.76 0.76"]}, "Bader_charges_and_volumes_in_r²SCAN": "V +0.83 e and 16.0 Å³", "elastic_dipole_eV": {"r²SCAN": [8.3, 8.3, 8.3, 1.1, -1.1, -1.1], "HSE06": [8.4, 8.4, 8.4, 0.7, -0.7, -0.7]}, "relaxation_volume_Å3": {"r²SCAN": 24.9, "HSE06": 25.0}, "relaxation_volume_with_the_Fermi_level_at_the_conduction_band_Å3": {"r²SCAN": 70.1, "HSE06": 74.1}}, "hop": {"largest_moves_between_its_ends": "V by (1.5, -1.5, -1.6) Å", "barrier_eV": {"r²SCAN": 1.17, "HSE06": 1.22, "PBEsol": 0.9}, "migration_dipole_eV": {"r²SCAN": [3.8, 3.8, 3.8, 1.1, -1.1, -1.1], "HSE06": [3.8, 3.8, 3.8, 0.7, -0.7, -0.7], "PBEsol": [4.1, 4.1, 4.1, 1.5, -1.5, -1.5]}, "migration_volume_Å3": {"r²SCAN": 11.3, "HSE06": 11.4, "PBEsol": 13.6}, "slopes_of_the_barrier": {"meV_per_%_of_biaxial_strain": {"(0 0 1), (0 1 0), (1 0 0)": {"r²SCAN": -43, "HSE06": -44, "PBEsol": -43}}, "meV_per_%_of_strain_under_uniaxial_stress": {"[1 1 0], [0 1 -1], [1 0 1]": {"r²SCAN": -10, "HSE06": -15, "PBEsol": -5}, "[1 -1 0], [1 0 -1], [0 1 1]": {"r²SCAN": -32, "HSE06": -28, "PBEsol": -37}}}, "classical_rates_with_an_assumed_prefactor_of_1e13_per_s": {"at_400_°C": {"log10_of_hops_per_s": {"r²SCAN": 4.2, "HSE06": 3.8, "PBEsol": 6.2}, "factor_at_1_GPa_of_pressure": {"r²SCAN": 0.3, "HSE06": 0.29, "PBEsol": 0.23}, "range_of_the_methods_in_decades": 2.4}}}, "agreement_of_the_methods": "Each of the defect's volumes and slopes has 2 to 3 methods. Of the 8 that aren't close to zero, they agree on every sign, and their range is a median 6% of the largest size.", "series_in_r²SCAN": {"hydrostatic_pressure": {"volume_change_%": [-1.5, 0.0, 1.5], "pressure_GPa": [0.83, 0.0, -0.77], "lowest_form": {"mean_distance_from_V_to_its_4_nearest_Ga_Å": [2.767, 2.779, 2.79]}, "saddle": {"mean_distance_from_V_to_its_3_nearest_Ga_Å": [2.665, 2.679, 2.692]}, "barrier_eV": [1.227, 1.17, 1.114]}, "biaxial_strain_on_(0 0 1)_unless_another_is_named": {"strain_%": [-2.0, -1.0, 0.0, 1.0, 2.0], "stress_GPa": [-1.99, -0.96, 0.0, 0.89, 1.71], "volume_change_per_unit_strain": 1.15, "lowest_form": {"mean_distance_from_V_to_its_4_nearest_Ga_Å": [2.761, 2.77, 2.779, 2.787, 2.795]}, "saddle": {"mean_distance_from_V_to_its_3_nearest_Ga_Å": [2.685, 2.674, 2.679, 2.688, 2.697]}, "barrier_eV": [1.217, 1.205, 1.17, 1.121, 1.065]}, "uniaxial_stress_along_[1 1 0]_unless_another_is_named": {"strain_%": [-1.0, 0.0, 1.0], "stress_GPa": [-0.92, 0.0, 0.87], "volume_change_per_unit_strain": 0.56, "lowest_form": {"mean_distance_from_V_to_its_4_nearest_Ga_Å": [2.774, 2.779, 2.782]}, "saddle": {"direction": ["[1 1 0]", null, "[1 -1 0]"], "mean_distance_from_V_to_its_3_nearest_Ga_Å": [2.67, 2.679, 2.68]}, "barrier_eV": [1.177, 1.17, 1.134]}}, "run_times": ["r²SCAN relaxation and search for lower states of the perfect supercell, in the DFT code (256 atoms): 336 s on 32 vCPUs (Intel Xeon).", "r²SCAN relaxation and search for lower states, in the DFT code (257 atoms): 899 s on 32 vCPUs (Intel Xeon 6975P-C).", "r²SCAN relaxations and searches for lower states under strain of the perfect supercell, in the DFT code, 4 runs (256 atoms): 1,083 to 1,959 s each on 32 vCPUs (AMD EPYC 9755).", "r²SCAN relaxations and searches for lower states under strain, in the DFT code (257 atoms): 8,180 s on 32 vCPUs (AMD EPYC 9755).", "r²SCAN saddle search and search for lower states, in the DFT code (257 atoms): 12,797 s on 32 vCPUs (AMD EPYC 9755).", "r²SCAN saddle searches and searches for lower states under strain, in the DFT code, in which at least one calculation stopped for want of memory (257 atoms): 7,104 s on 32 vCPUs (AMD EPYC 9755).", "r²SCAN saddle searches and searches for lower states under strain, in the DFT code (257 atoms): 19,222 s on 32 vCPUs (AMD EPYC).", "HSE06 relaxation and search for lower states of the perfect supercell, in the DFT code (256 atoms): 101 s on one H100.", "HSE06 relaxation and search for lower states, in the DFT code (257 atoms): 118 s on one H100.", "HSE06 saddle search and search for lower states, in the DFT code (257 atoms): 2,235 s on one H100.", "PBEsol relaxation and search for lower states of the perfect supercell, in the DFT code (256 atoms): 371 s on 32 vCPUs (AMD EPYC 9755).", "PBEsol relaxation and search for lower states, in the DFT code (257 atoms): 688 s on 32 vCPUs (Intel Xeon 6975P-C).", "PBEsol saddle search and search for lower states, in the DFT code (257 atoms): 1,606 s on 32 vCPUs (AMD EPYC 9755)."]}